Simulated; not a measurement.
{"formula": "BaHfS3", "space_group": "Pnma", "property": "large polarons", "method": {"name": "r²SCAN, by Fröhlich's model and Feynman's solution of it, from the band masses, the Born charges and the vibrations at Γ", "program": "dft", "known_error": "In our tests on six simple semiconductors and halides, the electrons' coupling lay within 20% of the value that follows from measurements in five (listed by Devreese, arXiv:cond-mat/0004497) and was half of it in CuCl (whose measured phonon we took from memory), and holes, edges of d or f bands and compounds of Pb, Bi or Po weren't tested."}, "notes": ["Spin–orbit coupling is left out. Where an edge is made of the levels of Hf, other than s levels, it can change that carrier's mass severalfold, and the other values change with the mass.", "Masses are in electron masses, at the polar phonons' energy from each band edge, and α is the Fröhlich coupling. The model leaves out short-range forces, which can trap a carrier whatever its α.", "The remaining notes are on the crystal's structure and ground state.", "A crystal with this formula and space group has been made, but this one began from another, predicted structure, and needn't have the same arrangement of atoms.", "The gap in r²SCAN is typically 20 to 30% too narrow, by our tests."], "caution": "Some of these results are doubtful; see the notes after them.", "values": {"electron_frohlich_coupling": 1.82, "electron_polaron_binding_meV": 59, "electron_polaron_mass_m_e": 0.86, "hole_frohlich_coupling": 1.93, "hole_polaron_binding_meV": 64, "hole_polaron_mass_m_e": 1.0, "mean_longitudinal_polar_phonon_meV": 32}, "structure": {"cell": {"a": 8.785, "b": 3.864, "c": 14.423}, "sites": [["Ba", "4c", 0.0638, 0.25, 0.1751], ["Hf", "4c", 0.3364, 0.25, 0.9418], ["S", "4c", 0.2185, 0.25, 0.7897], ["S", "4c", 0.3269, 0.25, 0.5049], ["S", "4c", 0.4793, 0.25, 0.1022]], "relaxed_in": "r²SCAN", "starting_structure": "a calculated one from the Materials Project"}, "ground_state": {"method": "r²SCAN", "program": "dft", "energy_above_hull_meV_per_atom": 0, "magnetic_order": "none"}, "notes_on_the_results": {"notes": ["ε∞ is 6.27 and ε₀ is 21.2, and 1/ε∞ − 1/ε₀, as a mean over directions, is 0.109. The longitudinal polar modes that screen most lie between 20 and 44 meV.", "Electrons, at Γ: the conductivity mass is 0.57, and α uses ⟨√m⟩² = 0.64. Summed over the polar modes, α is 1.82, and with a mean phonon of 32 meV the length √(ħ/2mω) is 13.6 Å. The polaron is bound by 59.5 meV, and its mass is 0.86. With the band's anisotropy, the coupling is taken to add to the polaron's mass as α = 2.13 would in a round band. By direction and band, the masses run from about 0.30 to 1.3 or more, so one mass stands for them only roughly.", "Holes, at Γ: the conductivity mass is 0.64, and α uses ⟨√m⟩² = 0.72. Summed over the polar modes, α is 1.93, and with a mean phonon of 32 meV the length √(ħ/2mω) is 12.8 Å. The polaron is bound by 63.9 meV, and its mass is 1.0. With the band's anisotropy, the coupling is taken to add to the polaron's mass as α = 2.27 would in a round band. By direction and band, the masses run from about 0.34 to 1.7 or more, so one mass stands for them only roughly.", "With so narrow a calculated gap, ε∞ and a light band's mass can be far off, and the polarons' values with them."]}, "run_times": {"this_property": ["r²SCAN DFPT Γ-point phonons, permittivity and Born charges with their ground state (20 atoms, 48 k-points, further k-points of its own for the field's response): 4.1 min on 16 vCPUs (Intel Xeon).", "r²SCAN single point with band energies (20 atoms, 20 k-points, bands at 56 k-points): 21 s on 16 vCPUs (Intel Xeon).", "Together these used 71 vCPU-minutes."]}}